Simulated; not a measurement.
{"formula": "Eu3S4", "space_group": "I-43d", "property": "relaxed structure and ground state", "method": {"name": "r²SCANh", "program": "dft", "in_general": "The crystal is relaxed with density functional theory in a plane-wave PAW code, using r²SCANh, a hybrid of r²SCAN with a tenth of exact exchange, with spin. DFT starts from a learned potential's guess (PET-MAD or PET-OMat) where that lies near the starting structure, and from the starting structure too where the guess goes far. A few collinear magnetic orders are tried wherever a moment survives, and the relaxation keeps the starting symmetry unless such an order lowers it. All this is at 0 K, for perfectly ordered crystals, without zero-point energy, spin–orbit coupling, a Hubbard U or long-range dispersion forces. Here r²SCAN relaxes each crystal first and searches its magnetic orders. r²SCANh then relaxes it again on a coarser k-mesh, and its energy is corrected to the usual mesh by the change that r²SCAN shows between the two. That leaves an error of about 2 meV per atom in an insulator, and up to 20 in a metal. Where both functionals give a crystal no moments and a gap of over 0.15 eV, and r²SCAN shows that the coarser mesh displaces its structure, that is corrected in the same way."}, "notes": ["Eu's 4f electrons are in the valence. Functionals often place such levels poorly, and we haven't tested r²SCANh on them.", "r²SCANh began from r²SCAN's result, and ran on a coarser k-mesh. Its energy is corrected to the usual mesh by the change that r²SCAN shows between the two, which in a metal leaves it uncertain by 5 to 20 meV per atom."], "values": {"volume_Å3_per_atom": 22.58, "density_g_per_cm3": 6.14, "formation_energy_eV_per_atom": -2.148, "band_gap_eV": 0.0, "magnetic_order": "ferromagnetic", "net_spin_moment_μB_per_formula_unit": 19.0, "largest_atomic_spin_moment_μB": 6.41}, "structure": {"cell": {"a": 8.583}, "sites": [["Eu", "12a", 0.375, 0, 0.25], ["S", "16c", 0.0715, 0.0715, 0.0715]], "relaxed_in": "r²SCANh", "starting_structure": "a measured one from the Crystallography Open Database", "before_relaxation": {"space_group": "I-43d", "cell": {"a": 8.527}, "sites": [["Eu", "12a", 0.375, 0, 0.25], ["S", "16c", 0.0721, 0.0721, 0.0721]]}}, "measured": ["Measured at an unlisted temperature: a = 8.527 Å (Palazzi and Jaulmes, Materials Research Bulletin 13, 1153, 1978; COD 1525042). The relaxed volume is 2.0% larger. In the measured cell, the relaxed fractional coordinates put every atom within 0.01 Å of its measured place."], "notes_on_the_results": {"notes": ["Relaxed Eu₃S₄: space group I-43d, 14 atoms in the primitive cell, 22.58 Å³ per atom, 6.14 g/cm³", "Neighbours: Eu has 8 S (4 at 2.86 and 4 at 3.08 Å). S has 6 Eu (3 at 2.86 and 3 at 3.08 Å).", "Formation energy: −2.148 eV per atom, from distorted bcc Eu (space group Cmme, antiferromagnetic in the lowest state that our search found in r²SCANh) and orthorhombic S₈ (space group Fddd).", "Magnetism: ferromagnetic, with a net moment of 19.00 μB per formula unit (μ₀M = 1.401 T). The pairs that S bridges at over 140° are Eu–S–Eu at 5.88 Å (162°). The moments within atomic spheres, whose radii are about 0.4 of each atom's shortest bond and so grow with it, are Eu 6.41, S −0.13 μB. This order is the lowest that a search in r²SCAN found from 13 collinear starts. In r²SCAN itself, the best order with opposed spins lies 25 meV per Eu above parallel spins.", "The d or f electrons can settle in several states. Started from orbitals that a U had ordered, they end 55 meV per atom lower than from the usual start, before r²SCANh moves any atom, and that state is given. The U itself isn't in the result.", "This state shifts atoms by up to 0.02 Å, which is averaged out in the structure above. Before that averaging, Eu has 8 S at 2.85 to 3.10 Å.", "r²SCAN had relaxed the crystal to 22.53 Å³ per atom.", "Band gap (r²SCANh): none, so it is a metal."]}, "run_times": {"this_calculation": ["r²SCAN single point, 9 runs (14 atoms, spin-polarised): from 20 s (3×3×3 k-mesh) to 87 s (256 k-points) on 4 vCPUs (AMD EPYC), summing to 8.0 min.", "r²SCAN single point (14 atoms, 7×7×7 k-mesh, spin-polarised): 22 s on 16 vCPUs (AMD EPYC).", "r²SCAN relaxation (14 atoms, 5×5×5 k-mesh, spin-polarised, 4 steps): 39 s on 16 vCPUs (AMD EPYC).", "r²SCAN single point, 7 runs (spin-polarised): from 9 s (14 atoms, 5×5×5 k-mesh, light settings) to 91 s (28 atoms, 128 k-points) on 16 vCPUs (AMD EPYC), summing to 5.5 min.", "r²SCAN single point, 7 runs (14 atoms, 32 k-points, spin-polarised): from 13 s to 26 s (both of those: light settings) on 4 vCPUs (AMD EPYC), summing to 2.5 min.", "r²SCAN relaxation (28 atoms, 128 k-points, spin-polarised, 5 steps): 4.4 min on 16 vCPUs (AMD EPYC).", "r²SCAN+U single point, 22 runs (14 atoms, spin-polarised): from 26 s to 27 min (both of those: 3×3×3 k-mesh) on 4 vCPUs (AMD EPYC), summing to 1.8 h.", "r²SCAN+U single point, 3 runs (spin-polarised): from 98 s (14 atoms, 5×5×5 k-mesh, light settings) to 5.1 min (28 atoms, 54 k-points, light settings) on 16 vCPUs (AMD EPYC), summing to 11 min.", "r²SCAN+U single point, 2 runs (28 atoms, spin-polarised): 28 min (64 k-points, light settings) and 36 min (128 k-points) on 32 vCPUs.", "r²SCAN+U search for the lowest filling of the orbitals, 2 runs (14 atoms, 2×2×2 k-mesh, spin-polarised, light settings): 55 s to 11 min each on 4 vCPUs (AMD EPYC).", "r²SCAN+U single point, with its SCF unconverged (14 atoms, 3×3×3 k-mesh, spin-polarised): 4.0 min on 4 vCPUs (AMD EPYC).", "r²SCAN+U single point, with its SCF unconverged, 4 runs (28 atoms, spin-polarised): from 8.1 min to 3.7 h (both of those: 54 k-points, light settings) on 16 vCPUs (AMD EPYC), summing to 4.5 h.", "r²SCANh single point, 2 runs (14 atoms, 32 k-points, spin-polarised): 7.3 to 7.9 min each on 16 vCPUs.", "PBEsol+U single point, 2 runs (spin-polarised): 6 s (14 atoms, 2×2×2 k-mesh) and 6.1 min (28 atoms, 4 k-points) on 4 vCPUs (AMD EPYC).", "PBEsol+U search for the lowest filling of the orbitals, 2 runs (spin-polarised, light settings): 3.7 min (14 atoms, 2×2×2 k-mesh) and 7.7 min (28 atoms, 4 k-points) on 4 vCPUs (AMD EPYC).", "PBEsol+U single point, 2 runs (spin-polarised): 6 s (14 atoms, 2×2×2 k-mesh) and 16 s (28 atoms, 4 k-points) on 4 vCPUs (AMD EPYC).", "r²SCANh single point (28 atoms, 16 k-points, spin-polarised): 7.8 min on 32 vCPUs (Intel Xeon).", "r²SCANh single point, with its SCF unconverged, 2 runs (28 atoms, 16 k-points, spin-polarised): 4.8 to 8.2 min each on 32 vCPUs (AMD EPYC).", "r²SCANh relaxation (14 atoms, 32 k-points, spin-polarised, 4 steps): 28 min on 16 vCPUs (AMD EPYC).", "r²SCANh relaxation (28 atoms, 16 k-points, spin-polarised, 4 steps): 3.9 min on 32 vCPUs (AMD EPYC).", "Together these used 147 vCPU-hours."]}}